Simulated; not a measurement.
{"formula": "Ca2Mg(BO3)2", "space_group": "C2/m", "property": "band gap under pressure", "method": {"name": "r²SCAN, from cells of slightly less and more volume with the shape and atoms relaxed, at 0 K", "program": "dft", "known_error": "In our tests of r²SCAN on nine mostly stiff crystals without moments, the gap's dE/d ln V was on average 1.0 eV from the measured one and its dE/dP 7 meV per GPa, though a soft crystal's error per GPa can be many times that."}, "notes": ["The remaining notes are on the crystal's structure and ground state.", "The gap in r²SCAN is typically 20 to 30% too narrow, by our tests."], "caution": "Some of these results are doubtful; see the notes after them.", "structure": {"cell": {"a": 8.684, "b": 5.056, "c": 5.887, "beta": 118.44}, "sites": [["Ca", "4i", 0.2046, 0, 0.6808], ["Mg", "2a", 0, 0, 0], ["B", "4i", 0.4467, 0, 0.24], ["O", "4i", 0.2696, 0, 0.1384], ["O", "8j", 0.0401, 0.2663, 0.2872]], "relaxed_in": "r²SCAN", "starting_structure": "a calculated one, made by putting other elements into a structure from the Materials Project or the Crystallography Open Database and relaxing it with the learned potential PET-OMat"}, "values": {"gap_slope_with_pressure_meV_per_GPa": 23.7, "gap_slope_with_log_volume_eV": -2.85, "least_direct_gap_slope_with_log_volume_eV": -3.13, "hydrostatic_bulk_modulus_GPa": 120}, "ground_state": {"method": "r²SCAN", "program": "dft", "energy_above_hull_meV_per_atom": 7, "band_gap_eV": 5.06, "magnetic_order": "none"}, "notes_on_the_results": {"notes": ["With 2% less and more volume (steps of 0.02 in ln V), and the shape and atoms relaxed, the pressure changes by +2.53 and −2.28 GPa, which is a bulk modulus of 120 GPa. Each 1% of volume changes a by 0.25%, b by 0.25% and c by 0.48%, and the angles too.", "The r²SCAN gap changes by +54 meV when squeezed and by −60 meV when stretched, so dE/d ln V is −2.85 eV and dE/dP is 23.7 meV per GPa.", "The least direct gap changes by +59 meV when squeezed and by −66 meV when stretched, so its dE/d ln V is −3.13 eV and its dE/dP is 26.1 meV per GPa.", "Its elastic constants didn't settle whether the structure is mechanically stable, and these results are for it with its symmetry kept."]}, "run_times": {"this_property": ["r²SCAN relaxation in a fixed cell, 7 runs (11 atoms, 360 k-points): from 7 s (2 steps) to 28 s (5 steps) on 16 vCPUs (AMD EPYC), summing to 95 s.", "r²SCAN single point with band energies, 3 runs (11 atoms, 84 k-points, bands at 69 k-points): 8 s each on 4 vCPUs (AMD EPYC), summing to 24 s.", "Together these used 27 vCPU-minutes."]}}